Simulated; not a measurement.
{"formula": "K4Ta2S11", "space_group": "P-1", "property": "relaxed structure and formation energy", "method": {"name": "r²SCAN+rVV10", "program": "dft", "known_error": "On compounds with a large volume per atom in our tests, it missed measured formation enthalpies by 0.06 eV per atom and volumes by 1.7% on average. Its competing phases and elements may have used any of our builds. Put on one zero, their energies agreed within 0.13 meV per atom in nine of ten, but about one magnetic run in fifty ended in another state."}, "notes": ["A learned potential took the relaxation's first steps, and DFT finished it. No distortion of lower symmetry was looked for, except any that an order of spins or orbitals brings, so the crystal may be unstable against one.", "The values with spin–orbit coupling rest on a further run, with no atom moved. All the others leave it out.", "The hull is built from a list of measured and predicted phases of these elements, in the same method. Most of those were relaxed by a learned potential and then loosely by DFT, which in a few left the potential's cell as it was.", "In our tests the cohesive energies of 22 transition metals missed by 0.4 eV per atom on average, and a compound carries its elements' errors in proportion.", "A label such as K1 counts that element's sites, in the structure's order.", "The formation energy is relative to bcc K, bcc Ta and orthorhombic S₈.", "The gap in r²SCAN+rVV10 is typically 20 to 30% too narrow, by our tests."], "values": {"formation_energy_eV_per_atom": -1.096, "energy_above_hull_meV_per_atom": 0, "cohesive_energy_eV_per_atom": 4.28, "band_gap_eV": 1.92, "gap_is_direct": false, "least_direct_gap_eV": 1.95, "density_g_per_cm3": 3.26, "volume_Å3_per_atom": 26.06, "magnetic_order": "none", "formation_energy_with_spin_orbit_eV_per_atom": -1.093, "band_gap_with_spin_orbit_eV": 1.9, "least_direct_gap_with_spin_orbit_eV": 1.94, "dimensions_of_bonding": 3, "is_polar": false, "nearest_neighbours_Å": {"S–S": 2.08, "Ta–S": 2.25, "K–S": 3.05}, "neighbours": {"K1": "8 S at 3.07 to 3.49 Å [1 more S at 4.18 Å]", "K2": "10 S at 3.07 to 3.88 Å [1 more S at 4.13 Å]", "K3": "9 S at 3.05 to 3.74 Å [1 more S at 3.87 Å]", "K4": "10 S at 3.11 to 3.91 Å and 2 Ta at 3.92 and 3.99 Å", "Ta1 and Ta2": "7 S (6 at 2.25 to 2.52 and 1 at 2.82 to 2.84 Å)", "S1": "2 Ta at 2.46 and 2.51 Å (90° apart) and 4 K at 3.11 to 3.77 Å", "S2": "1 S at 2.10 Å, 1 Ta at 2.45 Å (S–S–Ta 66°) and 3 K (1 at 3.25, 1 at 3.26 and 1 at 3.69 Å)", "S3": "1 Ta at 2.25 Å and 4 K at 3.07 to 3.27 Å", "S4": "1 S at 2.08 Å, 2 Ta at 2.49 and 2.84 Å and 2 K at 3.14 and 3.18 Å", "S5": "1 S at 2.10 Å, 1 Ta at 2.47 Å (S–S–Ta 65°) and 5 K at 3.20 to 3.91 Å", "S6": "1 S at 2.10 Å, 1 Ta at 2.49 Å (S–S–Ta 64°) and 3 K (1 at 3.14, 1 at 3.22 and 1 at 3.26 Å)", "S7": "1 Ta at 2.26 Å and 5 K at 3.24 to 3.88 Å", "S8, S9 and S11": "1 S at 2.08 to 2.10 Å, 1 Ta at 2.43 to 2.47 Å (S–S–Ta 65 to 67°) and 2 K at 3.05 to 3.36 Å", "S10": "1 S at 2.09 Å, 2 Ta at 2.52 and 2.82 Å and 4 K at 3.27 to 3.67 Å"}, "shortest_distances_of_other_pairs_Å": {"Ta–Ta": 3.5, "K–Ta": 3.89, "K–K": 3.95}, "lowest_mixture_of_other_formulas": [{"formula": "K3Ta2S11", "space_group": "P2_1/c", "share_of_atoms": 0.627, "formation_energy_eV_per_atom": -1.004, "structure_is_from": "the Materials Project"}, {"formula": "K3TaS4", "space_group": "Pnma", "share_of_atoms": 0.314, "formation_energy_eV_per_atom": -1.481, "structure_is_from": "the Materials Project"}, {"formula": "S", "share_of_atoms": 0.059}], "energy_above_that_mixture_meV_per_atom": -1}, "structure": {"cell": {"a": 7.424, "b": 11.392, "c": 11.392, "alpha": 68.21, "beta": 86.92, "gamma": 82.06}, "sites": [["K", "2i", 0.0344, 0.2987, 0.1782], ["K", "2i", 0.2384, 0.8628, 0.5081], ["K", "2i", 0.2535, 0.828, 0.0678], ["K", "2i", 0.2952, 0.4611, 0.3887], ["Ta", "2i", 0.1585, 0.3618, 0.806], ["Ta", "2i", 0.251, 0.1342, 0.6646], ["S", "2i", 0.0129, 0.3157, 0.6369], ["S", "2i", -0.0071, 0.9995, 0.253], ["S", "2i", 0.1023, 0.5759, 0.1108], ["S", "2i", 0.173, 0.1269, 0.9138], ["S", "2i", 0.2207, 0.5626, 0.6363], ["S", "2i", 0.2684, 0.8978, 0.7665], ["S", "2i", 0.2803, 0.1569, 0.4594], ["S", "2i", 0.3294, 0.2161, 0.9932], ["S", "2i", 0.3485, 0.5219, 0.8094], ["S", "2i", 0.456, 0.2901, 0.6718], ["S", "2i", 0.4408, 0.9028, 0.2571]], "relaxed_in": "r²SCAN+rVV10", "before_relaxation": {"source": "a calculated one from the Materials Project", "space_group": "P-1", "cell": {"a": 7.475, "b": 11.547, "c": 11.775, "alpha": 68.69, "beta": 86.31, "gamma": 85.16}, "sites": [["K", "2i", 0.0338, 0.3082, 0.1643], ["K", "2i", 0.2353, 0.867, 0.5077], ["K", "2i", 0.265, 0.8466, 0.0567], ["K", "2i", 0.2875, 0.4632, 0.3882], ["Ta", "2i", 0.1465, 0.3668, 0.7992], ["Ta", "2i", 0.2345, 0.1436, 0.6614], ["S", "2i", 0.0047, 0.3161, 0.6372], ["S", "2i", 0.0128, 0.992, 0.2531], ["S", "2i", 0.1114, 0.5833, 0.1134], ["S", "2i", 0.1588, 0.1358, 0.9047], ["S", "2i", 0.2093, 0.5656, 0.6347], ["S", "2i", 0.239, 0.9114, 0.7622], ["S", "2i", 0.2646, 0.1603, 0.4643], ["S", "2i", 0.3168, 0.2314, 0.975], ["S", "2i", 0.3358, 0.5324, 0.7977], ["S", "2i", 0.4391, 0.3035, 0.6643], ["S", "2i", 0.4588, 0.8802, 0.2698]]}}, "notes_on_the_results": {"notes": ["Through its 7 S, each Ta shares a face with 1 Ta. That count leaves out K.", "Another structure of this formula, one from the Materials Project in space group Pca2_1, lies 6 meV per atom above the crystal.", "The relaxed crystal is itself among the listed phases, one from the Materials Project, and the Materials Project or the COD lists a sample in its space group.", "No moments survive from a start with parallel spins.", "The band gap is indirect, from a point near k = (0.11, −0.22, 0.22) to a point near k = (−0.34, 0.23, 0.08). At their nearest, the two edges' k-points lie 0.27 Å⁻¹ apart. The least direct gap lies at a point near k = (−0.29, 0.24, 0.04). Here k is in the reciprocal axes of the conventional cell."]}, "run_times": {"relaxation_and_ground_state": ["The learned potential PET-MAD, first guess at the structure, which DFT may not use (34 atoms): 18 s on 4 vCPUs (AMD EPYC).", "r²SCAN+rVV10 single point, 3 runs (34 atoms): from 12 s (12 k-points) to 38 s (12 k-points, spin-polarised) on 16 vCPUs, summing to 71 s.", "r²SCAN+rVV10 relaxation (34 atoms, 12 k-points, 7 steps): 22 s on 16 vCPUs (AMD EPYC).", "r²SCAN+rVV10 single point with band energies, 3 runs (34 atoms, 12 k-points): from 23 s (bands at 30 k-points) to 38 s (bands at 84 k-points) on 16 vCPUs (AMD EPYC), summing to 92 s.", "r²SCAN+rVV10+SOC single point with band energies (34 atoms, 12 k-points, bands at 15 k-points): 49 s on 16 vCPUs (AMD EPYC).", "Together these used 64 vCPU-minutes."]}}